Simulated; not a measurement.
{"material": "amorphous As₁₃P₉Se₇₈", "family": "selector and phase-change alloys", "design": {"base": "Se", "second": "P", "second_percent": 9, "third": "As", "third_percent": 13, "fourth": null, "fourth_percent": 0}, "nominal_atomic_percent": {"As": 13.0, "P": 9.0, "Se": 78.0}, "method": "One cell of this glass, which learned potentials quenched from the melt and DFT then relaxed. One cell's values scatter about the glass's. The melts were cooled under a load, which was chosen to bring six trial glasses near their measured densities. So fast a quench leaves more disorder than a real glass has, and the composition may really crystallise or unmix. VASP then calculated the cells in r²SCAN+rVV10 at one k-point, without spin. A cell counts as relaxed if no force is over 0.15 eV/Å. A learned potential proposes how the ions follow a strain or a field, and directions in which it slides are pinned. That can leave one cell's modulus a fifth too high. The moduli are Voigt's averages, an upper bound. Neighbours are counted within 0.4 Å of the sum of their covalent radii but not across four-membered rings, and their means are over the atoms. The mean bond length averages each kind of bond's median. The formation energy is from the elements' crystals and molecules, whose runs had their own cutoff and k-meshes, with no correction. The electrons' responses are plain r²SCAN's. The spectrum is of independent electrons on a finer mesh, with the empty bands raised by HSE06's shift. Tauc's line is fitted where α is 100,000 to 400,000 per cm. The index is at 1550 nm, from that spectrum alone. The index leaves out the defects' absorption, below the Tauc gap or under 0.25 eV in r²SCAN. A nearly gapless cell's index can be a fifth from the others'.", "check_against_measurements": {"summary": "Against measurements on chalcogenide films and glasses, this method's mean error, and its root-mean-square error in a change, were: density 3% low and 4% (32 cases, and 1 with no value); Young's modulus 14% low and 20% (32 cases); index 7% high and 11% (18 cases); dielectric constant κ 4% high and 24% (8 cases, and 2 with no value); Tauc gap 22% low and 29% (27 cases). Over amorphous materials of all sorts, they were 1% high and 2% for 50 bond lengths, and 1% high and 13% for 53 coordination numbers. Between like materials the Tauc gap did no better than predicting no change. There were too few cases to judge dielectric constant κ. No formation energy or thermal conductivity was compared.", "properties": {"density": {"bar": "met", "least_change_taken_as_resolved": "10%"}, "Young's modulus": {"bar": "missed, with an error in a change of 20%, against a bar of 13% and 44% for predicting no change", "least_change_taken_as_resolved": "22%"}, "refractive index": {"bar": "missed, with an error in a change of 11%, against a bar of 3.5% and 22% for predicting no change", "least_change_taken_as_resolved": "13%"}, "mean bond length": {"bar": "missed, with an error in a change of 2.7% among films, against a bar of 2% and 22% for predicting no change", "least_change_taken_as_resolved": "4%"}, "mean coordination number": {"bar": "missed, with an error in a change of 13% (15% among films), against a bar of 10% and 69% for predicting no change", "least_change_taken_as_resolved": "17%"}}, "failed": {"Tauc gap, between like materials": "an error in a change of 29%, against a bar of 9% and 24% for predicting no change"}}, "atoms_in_the_cell": {"As": 13, "P": 9, "Se": 78}, "density_g_per_cm3": 4.192, "youngs_modulus_gpa": 14.205, "mean_coordination": 2.22, "mean_bond_length_angstrom": 2.365, "formation_energy_ev_per_atom": 0.031, "static_dielectric_constant": 9.994, "refractive_index": 2.775, "tauc_gap_ev": 1.372, "bulk_modulus_gpa": 12.49, "shear_modulus_gpa": 5.42, "electronic_dielectric_constant": 7.502, "hse06_gap_between_levels_at_gamma_ev": 1.672, "failures": [], "structure_from_the_learned_potential": {"cubic_cell_side_angstrom": 14.296, "positions_angstrom": {"As": [[4.291, 6.352, 5.346], [12.681, 6.58, 13.762], [1.071, 0.136, 0.136], [11.619, 3.323, 5.365], [14.182, 2.408, 11.647], [6.784, 8.206, 13.129], [7.387, 4.583, 13.467], [5.3, 7.596, 9.586], [8.431, 11.322, 14.196], [11.508, 12.221, 5.642], [12.769, 0.71, 7.81], [10.871, 0.85, 13.993], [14.019, 8.607, 8.086]], "P": [[3.779, 2.23, 4.348], [8.96, 3.083, 9.628], [6.079, 1.86, 9.302], [13.543, 9.444, 12.264], [3.294, 6.684, 1.396], [2.075, 14.218, 7.188], [3.826, 10.527, 11.666], [5.248, 13.852, 2.502], [0.918, 12.08, 2.92]], "Se": [[6.063, 0.103, 0.428], [10.38, 13.776, 10.786], [11.448, 7.672, 3.078], [1.589, 5.029, 4.2], [10.932, 5.46, 12.514], [9.278, 3.28, 4.679], [4.33, 8.517, 2.292], [4.154, 6.193, 13.595], [1.953, 11.847, 11.661], [4.413, 13.423, 13.441], [12.474, 12.618, 7.849], [11.906, 9.208, 9.11], [4.235, 5.344, 9.699], [13.674, 9.485, 5.82], [1.229, 2.405, 9.605], [13.722, 10.418, 2.247], [11.092, 1.089, 6.069], [5.074, 11.086, 13.429], [2.602, 11.772, 1.534], [8.192, 10.618, 6.866], [3.293, 3.959, 2.945], [1.379, 7.681, 0.65], [7.98, 2.974, 0.887], [3.224, 0.331, 3.091], [8.75, 5.122, 3.28], [10.324, 2.914, 0.776], [1.474, 0.034, 9.357], [3.199, 11.427, 5.361], [13.827, 4.814, 3.047], [5.188, 11.621, 2.781], [0.655, 10.908, 13.395], [9.074, 0.576, 12.375], [6.795, 0.385, 3.908], [11.596, 1.334, 9.889], [5.073, 4.053, 14.022], [6.996, 7.307, 7.775], [0.493, 8.408, 2.776], [12.603, 10.79, 10.687], [4.697, 2.299, 7.496], [0.651, 2.452, 0.642], [1.666, 11.989, 7.077], [9.579, 4.362, 7.828], [1.94, 5.698, 9.744], [0.998, 1.133, 5.817], [14.014, 0.093, 12.355], [5.749, 7.316, 3.716], [11.357, 9.811, 5.722], [13.869, 13.694, 1.879], [7.557, 11.302, 3.41], [8.104, 9.779, 1.74], [6.762, 3.835, 10.121], [8.138, 1.319, 8.425], [9.316, 7.155, 4.189], [6.269, 5.524, 6.467], [10.745, 11.857, 0.36], [11.364, 5.955, 1.46], [7.811, 6.625, 0.377], [3.354, 8.468, 11.799], [12.004, 5.264, 10.421], [12.977, 2.667, 3.485], [4.362, 0.037, 6.926], [13.51, 6.263, 7.62], [4.816, 10.043, 6.337], [8.321, 10.503, 9.225], [12.077, 8.928, 13.881], [1.417, 5.51, 7.404], [0.057, 7.683, 11.441], [4.654, 11.218, 9.642], [5.949, 2.574, 3.629], [6.785, 12.169, 9.936], [10.356, 6.212, 9.048], [5.254, 0.591, 10.761], [1.778, 3.076, 12.986], [7.151, 7.009, 11.069], [3.494, 8.135, 6.784], [8.76, 9.582, 12.598], [10.102, 13.803, 1.51], [9.166, 12.642, 6.193]]}}, "structure_relaxed_by_dft": {"cubic_cell_side_angstrom": 14.32, "positions_angstrom": {"As": [[4.243, 6.442, 5.331], [12.712, 6.543, 13.839], [1.067, 0.057, 0.131], [11.636, 3.302, 5.301], [14.311, 2.408, 11.684], [6.845, 8.32, 13.13], [7.487, 4.7, 13.416], [5.227, 7.571, 9.656], [8.655, 11.346, 14.112], [11.412, 12.253, 5.728], [12.758, 0.74, 7.78], [10.999, 0.93, 14.024], [13.939, 8.592, 8.178]], "P": [[3.829, 2.219, 4.314], [9.009, 3.139, 9.59], [6.139, 1.841, 9.287], [13.553, 9.401, 12.33], [3.452, 6.763, 1.499], [2.057, 14.283, 7.157], [3.796, 10.585, 11.704], [5.37, 13.965, 2.431], [0.955, 12.069, 2.903]], "Se": [[6.054, 0.218, 0.306], [10.513, 13.836, 10.819], [11.5, 7.652, 3.073], [1.522, 4.961, 4.22], [11.022, 5.312, 12.591], [9.266, 3.293, 4.705], [4.41, 8.648, 2.339], [4.178, 6.272, 13.663], [1.918, 11.903, 11.769], [4.34, 13.474, 13.503], [12.355, 12.683, 7.939], [11.842, 9.18, 9.223], [4.19, 5.306, 9.76], [13.616, 9.508, 5.911], [1.405, 2.392, 9.672], [13.783, 10.341, 2.425], [11.029, 1.111, 6.094], [5.124, 11.168, 13.41], [2.594, 11.664, 1.513], [8.107, 10.577, 6.844], [3.244, 3.938, 2.939], [1.434, 7.569, 0.812], [7.976, 3.038, 0.824], [3.326, 0.291, 3.047], [8.74, 5.188, 3.338], [10.304, 2.861, 0.965], [1.431, 0.014, 9.338], [2.895, 11.334, 5.215], [13.857, 4.737, 2.97], [5.351, 11.739, 2.745], [0.663, 10.831, 13.468], [9.225, 0.676, 12.369], [6.91, 0.583, 3.783], [11.631, 1.418, 9.875], [5.143, 4.132, 13.916], [6.915, 7.273, 7.807], [0.55, 8.327, 2.923], [12.657, 10.76, 10.736], [4.849, 2.196, 7.378], [0.673, 2.357, 0.696], [1.478, 12.09, 6.942], [9.638, 4.419, 7.803], [1.894, 5.604, 9.86], [1.08, 1.281, 5.81], [14.092, 0.078, 12.296], [5.794, 7.482, 3.856], [11.299, 9.838, 5.821], [13.863, 13.626, 1.833], [7.729, 11.403, 3.239], [8.208, 9.805, 1.602], [6.802, 3.838, 10.062], [8.208, 1.28, 8.485], [9.374, 7.197, 4.241], [6.161, 5.505, 6.523], [10.955, 11.848, 0.374], [11.327, 5.9, 1.502], [7.786, 6.702, 0.381], [3.289, 8.543, 11.824], [12.039, 5.107, 10.48], [12.939, 2.608, 3.395], [4.348, 14.266, 6.941], [13.484, 6.236, 7.636], [4.62, 10.114, 6.258], [8.215, 10.495, 9.205], [12.146, 8.929, 14.015], [1.379, 5.547, 7.502], [14.276, 7.596, 11.503], [4.544, 11.294, 9.644], [5.913, 2.727, 3.493], [6.698, 12.196, 9.888], [10.395, 6.194, 9.176], [5.282, 0.612, 10.763], [1.857, 3.033, 13.114], [7.126, 7.035, 11.11], [3.402, 8.178, 6.842], [8.85, 9.571, 12.489], [10.203, 13.817, 1.434], [9.039, 12.629, 6.204]]}}, "run_times": ["melt and quench on a learned NEP in LAMMPS, and an anneal on PET-MAD-S 1.6, 6 runs (100 atoms): 1,221 to 1,345 s each on 4 vCPUs (AMD EPYC).", "r²SCAN+rVV10 relaxation in VASP, 6 runs (100 atoms): 515 to 2,754 s each on 16 vCPUs (AMD EPYC, Intel Xeon).", "r²SCAN response to a field in VASP, with no result, 2 runs: 94 to 6,680 s each on 16 vCPUs (AMD EPYC).", "r²SCAN+rVV10 elastic constants in VASP, 6 runs (100 atoms): 666 to 2,105 s each on 16 vCPUs (AMD EPYC, Intel Xeon).", "HSE06 levels in VASP, 4 runs (100 atoms): 159 to 308 s each on 16 vCPUs (AMD EPYC, Intel Xeon).", "r²SCAN optical spectrum in VASP, 4 runs (100 atoms): 465 to 1,251 s each on 16 vCPUs (AMD EPYC, Intel Xeon).", "r²SCAN response to a field in VASP, 2 runs (100 atoms): 2,261 to 3,206 s each on 16 vCPUs (AMD EPYC).", "r²SCAN+rVV10 force constants in VASP, 2 runs (100 atoms): 680 to 743 s each on 16 vCPUs (AMD EPYC, Intel Xeon)."]}